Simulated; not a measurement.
{"film": "amorphous In–Ga oxide (In:Ga = 3:1)", "defect": "one added H", "method": "Plane-wave PAW DFT in VASP 6.6.1, with the potentials In_d, Ga_d_GW, Zn, O and H, at 450 eV, in a periodic amorphous cell of about 72 metal atoms, made self-consistent at the one k-point (¼, ¼, ¼). Each run begins with a rough one in PBEsol, which in a charged cell gives a BRMIX warning, as it starts from neutral atoms. Every run is a single point at a structure that r²SCAN relaxed in our DFT code, in a cell that a learned potential had quenched. A defect's structure is a minimum from a search about one site. It needn't be the lowest there, nor its charge the stable one. The cell has one defect for about 100 O, and a uniform background cancels any charge. Its O are matched to the perfect film's by the least movement, which also names any vacant site, and a distance from the defect is from the nearest of that site and its H. r²SCAN and LAK are meta-GGAs, and HSE06 is a screened hybrid. A quadrupole coupling, as NMR sees it, is C_Q = eQV_zz/h, where V_zz is the largest principal value in size of the electric field gradient at the nucleus, with the atoms at rest and no spin. η is that tensor's asymmetry, from 0 to 1, and near 1 the sign of C_Q means little. Q is 2.85783 for ²H, −25.58 for ¹⁷O, 772 for ¹¹⁵In, 107 for ⁷¹Ga and 122 for ⁶⁷Zn, in mb (Pyykkö, Mol. Phys. 116, 1328, 2018), the last good to 8%. The cores are frozen, so their polarisation is left out. The atoms described are any H, any hydroxyl's O, the nearest metal to any H on metal and, where electrons are trapped, the nearby metal or pair of metals whose spheres gain most s electrons in r²SCAN. Beside an H, those must also match the metals that hold the electrons in our DFT code. If that leaves no O or no metal, the most changed one is added, which is that within 4 Å whose 1s level the defect moves most, up or down. In, Ga and Zn count as bonded to O within 2.65, 2.35 and 2.5 Å, and to H within 2.45, 2.2 and 2.25, and H to O within 1.3.", "film's_making": "The film is modelled by 8 cubic, periodic and stoichiometric cells of 180 atoms, with no surface and no hydrogen of their own. A learned potential cooled each from a melt, at 10 K/ps from 1,900 to 700 K, at no pressure. r²SCAN relaxed the cells to zero pressure, though a cube keeps a shear stress of about 1 GPa, and aged them: it put a vacancy (neutral, and +2) or a proton at each O, or a hydride beside each metal atom, relaxed, undid that and relaxed again, and kept any form that was over 0.04 eV lower with no O–O or metal–metal bond. A wider search can still find lower ones. A sputtered or ALD film isn't made so, and its structure may differ.", "known_errors": "Against PySCF's r²SCAN with all electrons in 11 small molecules, the gradients at In, Ga and Zn were on average 10 to 12% too small with the usual potentials, and 2 to 4% with semicore ones, which free the next s and p shells. With either they were about 4% too small at O, and 3% too large at H. In four cells of amorphous InGaZnO₄, semicore potentials raised In's by 10%, Ga's by 9% and Zn's by 4%. No value here is corrected for that. In five defects' cells with the usual potentials, a cutoff of 600 eV or four k-points moved an element's in r²SCAN by under 1% on average. No larger cell was tried, and no second code has repeated a film.", "lab_check": "Against seven measured couplings of Zn, Ga and O in crystalline oxides and hydroxides, r²SCAN's median miss was 20%, which misses our bar of 15%, LAK's 20% and HSE06's 18%. r²SCAN's were 20 to 26% too small at three Ga, 43% at the one Zn, and up to 17% too large at three O. With semicore potentials, which we tried afterwards, its median miss was 18%. We found none at In or H, or in a film.", "series": "Quadrupole couplings: added H atoms in amorphous In–Ga oxide (In:Ga = 3:1)", "cell": {"name": "cell 5, site 76", "atoms_with_no_defect": "In54 Ga18 O108", "side_Å": 13.21, "film's_density_g/cm³": 6.51}, "charge": "−1", "hydrogen_is": "a hydroxyl", "atoms_within_4_Å_of_the_defect_or_described_below,_by_their_numbers_in_this_cell,_xyz_in_Å": "H 180: 0.00 0.00 0.00; O 124: -0.93 -0.25 -0.25; O 110: 1.40 0.83 0.15; Ga 68: -0.68 -0.83 -2.02; Ga 59: 0.38 2.03 1.15; O 76: 1.09 -0.46 -2.46; In 3: -2.20 -1.32 1.14; O 83: -0.15 0.94 2.63; O 160: -0.37 -1.97 2.10; O 101: -1.19 2.70 0.08; In 21: 2.86 -0.63 0.63; O 177: -0.30 -2.66 -1.36; In 16: 2.08 1.42 -1.80; O 80: -1.51 0.93 -2.56; In 34: -2.76 1.51 -0.95; O 88: 2.17 -2.50 0.03; Ga 71: 0.62 -0.61 3.32; O 87: -3.41 0.20 0.49; O 134: 2.25 -1.16 2.60; O 82: 0.75 3.07 -2.10; In 50: 0.65 -3.58 1.09; O 163: -2.93 -2.53 -0.46; O 155: 3.73 0.16 -1.20; In 9: 1.62 -2.88 -2.11", "about_this_form": ["In r²SCAN this form's highest filled level lies over the conduction edge or within 0.3 eV of it, so in a larger cell the band may take its electrons.", "Its H is bonded as at charge +1, and metals nearby trap the two further electrons. Except in Ga-rich films with no In, such forms nearly always lie over their site's form at +1 in HSE06, even with the Fermi level at the conduction edge."], "nuclei": [{"nucleus": "²H of atom 180", "is": "a hydroxyl's H", "neighbours_(and_how_many_O_each_metal_has)": "nearest O at 0.991 and 1.64 Å; its O has Ga at 1.88 Å (5 O), In at 2.16 Å (6 O), In at 2.63 Å (6 O)", "C_Q_MHz": {"r²SCAN": 0.208, "LAK": 0.206, "HSE06": 0.209}, "η": {"r²SCAN": 0.09, "LAK": 0.1, "HSE06": 0.09}}, {"nucleus": "¹⁷O of atom 124", "is": "a hydroxyl's O", "neighbours_(and_how_many_O_each_metal_has)": "Ga at 1.88 Å (5 O), In at 2.16 Å (6 O), In at 2.63 Å (6 O); H at 0.991 Å", "from_the_defect_Å": 0.99, "in_the_perfect_film": "Ga at 1.84 Å (4 O), Ga at 1.87 Å (5 O), In at 2.15 Å (6 O)", "moved_from_there_Å": 0.12, "in_the_perfect_film_in_r²SCAN": {"C_Q_MHz": 4.89, "η": 0.77}, "C_Q_MHz": {"r²SCAN": 5.62, "LAK": 5.57, "HSE06": 5.7}, "η": {"r²SCAN": 0.8, "LAK": 0.9, "HSE06": 0.76}}, {"nucleus": "⁷¹Ga of atom 59", "is": "a metal with a share of the trapped electrons", "neighbours": "O at 1.86, 1.92 and 2.02 Å; nearest metal In at 2.68 Å", "from_the_defect_Å": 2.37, "in_the_perfect_film": "O at 1.82, 1.84, 1.87 and 1.90 Å; nearest metal Ga at 3.28 Å", "moved_from_there_Å": 1.05, "s_electrons_gained_in_r²SCAN": 0.14, "in_the_perfect_film_in_r²SCAN": {"C_Q_MHz": -10.2, "η": 0.76}, "C_Q_MHz": {"r²SCAN": -16.7, "LAK": -18.4, "HSE06": -18.5}, "η": {"r²SCAN": 0.61, "LAK": 0.52, "HSE06": 0.56}}], "other_atoms_within_4_Å": {"columns": "the atom (and its neighbours), its distance from the defect in Å, C_Q in MHz in the perfect film in r²SCAN, the same here in r²SCAN, LAK and HSE06, and η here in r²SCAN", "rows": ["O 110 (In2Ga) 1.64 3.95 3.53 3.29 3.84 0.77", "Ga 68 (5 O) 2.29 -14.8 -15.1 -15.2 -15.7 0.34", "O 76 (In3Ga) 2.74 3.85 3.43 3.21 3.59 0.18", "In 3 (6 O) 2.80 -140 -163 -163 -171 0.27", "O 83 (InGa2) 2.80 -4.17 -4.16 -3.93 -4.21 0.24", "O 160 (In3Ga) 2.90 2.69 2.38 2.29 2.43 0.45", "O 101 (In2Ga2) 2.95 -2.45 2.17 2.07 2.08 0.99", "In 21 (5 O) 3.00 142 171 168 176 0.71", "O 177 (In2Ga, was In3Ga) 3.00 2.63 3.17 2.93 3.35 0.63", "In 16 (6 O) 3.10 -46 93 93 99 0.76", "O 80 (In3Ga) 3.11 2.11 2.21 2.09 2.26 0.59", "In 34 (6 O) 3.28 284 -222 -218 -229 0.87", "O 88 (In4) 3.31 -2.26 -2.19 -2.04 -2.31 0.71", "Ga 71 (5 O) 3.44 7.7 10.9 11.3 11.7 0.44", "O 87 (In3) 3.45 5.00 5.05 4.61 5.37 0.34", "O 134 (InGa2) 3.63 5.39 5.25 4.87 5.47 0.60", "O 82 (In3Ga) 3.79 -3.04 -3.22 -3.08 -3.29 0.78", "In 50 (5 O, was 6 O) 3.80 253 275 272 289 0.05", "O 163 (In2Ga) 3.90 4.04 4.05 3.79 4.27 0.47", "O 155 (In3Ga) 3.92 1.93 1.80 1.79 1.80 0.64", "In 9 (6 O) 3.92 -216 -228 -227 -241 0.30"]}, "run_times": ["r²SCAN ground state, with core levels and field gradients, in VASP, 2 runs (180 to 181 atoms): 562 to 660 s each on 16 vCPUs (AMD EPYC, Intel Xeon).", "LAK ground state, with core levels and field gradients, in VASP (181 atoms): 895 s on 16 vCPUs (AMD EPYC).", "HSE06 ground state, with core levels and field gradients, in VASP (181 atoms): 4,275 s on 16 vCPUs (AMD EPYC)."]}